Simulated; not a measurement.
{"formula": "Ba2MgSnS5", "space_group": "Cmc2_1", "property": "dielectric response", "method": {"name": "r²SCAN perturbation theory for the field, and r²SCAN+rVV10 finite displacements for the vibrations, at 0 K", "program": "dft", "known_error": "In our tests against measurements, in r²SCAN, electronic permittivities of main-group and closed-shell compounds were typically 4% too high (65 crystals), and static ones under 20 were 4% off (85, mostly measured at room temperature)."}, "notes": ["In our tests on crystals that have gaps under 1.5 eV and no Pb or Bi, the electronic permittivity was up to 40% off.", "The indices and the reflectance, at normal incidence, hold well below the gap and above the vibrations, and the polarisability is by Clausius and Mossotti's relation. A single permittivity is a mean over directions, and the single index and the reflectance follow from the mean electronic permittivity. The principal indices are listed lowest first, and the birefringence is their spread.", "Tensors have x along a and y in the plane of a and b, and a Born tensor is that of the atom at its site's listed position, with a row for each direction of the field. An element's sites are numbered in the structure's order.", "The listed frequencies are harmonic, at Γ and transverse, with each degenerate set given once. Stability away from Γ wasn't calculated.", "The static permittivity is for a cell that keeps its shape, so it leaves out any part from a piezoelectric strain.", "The values leave out spin–orbit coupling."], "caution": "Some of these results are doubtful; see the notes after them.", "structure": {"cell": {"a": 3.997, "b": 18.593, "c": 12.55}, "sites": [["Ba", "4a", 0, 0.1267, 0], ["Ba", "4a", 0, 0.133, 0.3701], ["Mg", "4a", 0, 0.2245, 0.65], ["Sn", "4a", 0, 0.4377, 0.2373], ["S", "4a", 0, 0.0397, 0.6259], ["S", "4a", 0, 0.2941, 0.0266], ["S", "4a", 0, 0.3156, 0.2979], ["S", "4a", 0, 0.3535, 0.6817], ["S", "4a", 0, 0.4984, 0.4029]], "relaxed_in": "r²SCAN+rVV10", "starting_structure": "a calculated one from the Alexandria database"}, "values": {"static_permittivity": 12.4, "electronic_permittivity": 5.48, "ionic_permittivity": 6.95, "refractive_index": 2.34, "principal_refractive_indices": [2.288, 2.359, 2.372], "birefringence": 0.084, "reflectance_below_the_gap": 0.161, "electronic_polarisability_Å3_per_formula_unit": 33.3, "static_permittivity_tensor": [[14.3, 0, 0], [0, 11.0, 0], [0, 0, 12.0]], "electronic_permittivity_tensor": [[5.57, 0, 0], [0, 5.23, 0], [0, 0, 5.63]], "born_charges_e": [{"site": "Ba1", "mean": 2.6, "tensor": [[2.46, 0, 0], [0, 2.45, 0.37], [0, 0.19, 2.88]]}, {"site": "Ba2", "mean": 2.76, "tensor": [[2.73, 0, 0], [0, 2.65, -0.02], [0, 0.1, 2.91]]}, {"site": "Mg", "mean": 2.13, "tensor": [[2.46, 0, 0], [0, 2.03, -0.32], [0, -0.09, 1.91]]}, {"site": "Sn", "mean": 3.18, "tensor": [[3.62, 0, 0], [0, 3.03, 0.31], [0, 0.35, 2.89]]}, {"site": "S1", "mean": -1.85, "tensor": [[-2.95, 0, 0], [0, -1.23, -0.1], [0, -0.07, -1.38]]}, {"site": "S2", "mean": -2.45, "tensor": [[-2.6, 0, 0], [0, -2.31, -0.02], [0, 0.08, -2.45]]}, {"site": "S3", "mean": -1.95, "tensor": [[-1.72, 0, 0], [0, -2.25, -0.02], [0, -0.14, -1.89]]}, {"site": "S4", "mean": -2.45, "tensor": [[-2.39, 0, 0], [0, -2.21, 0.04], [0, -0.11, -2.74]]}, {"site": "S5", "mean": -1.96, "tensor": [[-1.6, 0, 0], [0, -2.15, -0.34], [0, -0.24, -2.13]]}], "infrared_active_frequencies_cm-1": [48, 51, 56, 57, 68, 73, 75, 76, 87, 90, 91, 98, 108, 117, 123, 123, 131, 137, 149, 150, 151, 193, 193, 195, 199, 204, 221, 223, 246, 250, 264, 279, 283, 290, 303, 310, 327, 335, 361, 361, 367, 385], "permittivity_that_each_adds": [0.02, 0.05, 0.01, 0.76, 0.04, 0.18, 0.31, 0.05, 0.0, 0.0, 0.34, 0.12, 0.01, 0.0, 0.27, 0.7, 0.04, 0.05, 0.08, 0.46, 0.39, 0.05, 0.26, 0.5, 0.16, 0.07, 0.08, 0.3, 0.61, 0.2, 0.08, 0.04, 0.06, 0.24, 0.08, 0.01, 0.01, 0.1, 0.01, 0.12, 0.09, 0.0], "other_optical_frequencies_cm-1": [48, 66, 66, 84, 117, 152, 195, 247, 293], "highest_polar_longitudinal_frequency_cm-1": 385}, "ground_state": {"method": "r²SCAN+rVV10", "program": "dft", "energy_above_hull_meV_per_atom": 72, "magnetic_order": "none"}, "notes_on_the_results": {"notes": ["The least direct gap is only 0.66 eV in r²SCAN+rVV10, whose gaps are usually too narrow, so the electronic permittivity and the figures that grow with it may be too large. In our tests r²SCAN's ε∞ was 7% above measurement in GaAs, but 29% in Cu₂O, whose band edge has d states.", "Of the 6.95 that the ions add to the mean permittivity, 0.76 comes from the vibration at 57 cm⁻¹ (kinetic energy 50% S, 25% Ba and 21% Sn), 0.70 from that at 123 cm⁻¹ (82% S and 12% Ba) and 0.61 from that at 246 cm⁻¹ (57% S and 42% Mg). The polar vibrations' mean frequency, weighted by what each adds and taken over inverse squares, is 110 cm⁻¹. That leaves out those under 57 cm⁻¹, which together add only 0.09.", "The lowest optical vibration's kinetic energy is 68% Ba, 18% Sn and 15% S, and the highest one's 77% S and 21% Sn.", "The remaining notes are on the crystal's structure and ground state.", "At its size, the gap in r²SCAN+rVV10 is typically 20 to 40% too narrow, by our tests, and can be under half the real one."]}, "run_times": {"this_property": ["r²SCAN+rVV10 finite-difference Γ-point phonons with their ground state (18 atoms, 80 k-points): 10 min on 16 vCPUs (Intel Xeon).", "r²SCAN DFPT permittivity and Born charges with their ground state (18 atoms, 80 k-points, 270-point k-mesh for the density and further k-points of its own for the field's response): 2.6 min on 16 vCPUs (AMD EPYC).", "Together these used 3.4 vCPU-hours."]}}